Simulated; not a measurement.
{"formula": "ZrBr2Cl6", "space_group": "C2/c", "property": "Bader charges", "method": {"name": "r²SCAN+rVV10, with Bader's analysis of the density", "program": "our DFT code", "known_error": "In our tests on over 100 crystals, our DFT code's and VASP's mean charges of an element differed by 0.01 e in the median, and by about 0.3 e at most, in perchlorates, where our DFT code's match a calculation with all the electrons."}, "notes": ["Sites are numbered by element in the order of the structure's list, and are given only where an element's atoms differ by 0.05 e or more.", "A Bader charge is not an oxidation state: in a salt it's usually smaller, and in an alloy it also counts how the atoms share the space.", "Our own script averages the atoms' charges, and gives any maximum of the density on a bond between two like atoms of a non-metal or metalloid to those atoms.", "The remaining notes are on the crystal's structure and ground state.", "The gap of a halide in r²SCAN+rVV10 is typically 25 to 35% too narrow, by our tests."], "values": {"mean_charges_e": {"Zr": 2.42, "Br": 0.19, "Cl": -0.47}, "charges_of_unlike_sites_e": {"Cl1": -0.66, "Cl2": -0.56, "Cl3": -0.19}, "mean_basin_volumes_Å3": {"Zr": 12.1, "Br": 31.0, "Cl": 31.6}}, "structure": {"cell": {"a": 14.327, "b": 11.946, "c": 6.844, "beta": 115.12}, "sites": [["Zr", "4e", 0, 0.0922, 0.25], ["Br", "8f", 0.1338, 0.4996, 0.5007], ["Cl", "8f", 0.0989, 0.0716, 0.6572], ["Cl", "8f", 0.1239, 0.2181, 0.2496], ["Cl", "8f", 0.1338, 0.3611, 0.7555]], "relaxed_in": "r²SCAN+rVV10", "starting_structure": "a calculated one from the Alexandria database"}, "ground_state": {"method": "r²SCAN+rVV10", "program": "our DFT code", "energy_above_hull_meV_per_atom": 38, "magnetic_order": "none"}, "run_times": {"this_property": ["Our DFT code, r²SCAN+rVV10 single point with Bader charges (18 atoms, 90 k-points): 19 s on 16 vCPUs (Intel Xeon)."]}}